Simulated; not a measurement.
{"property": "how strain changes a hop's barrier", "host": "quartz-type GeO2", "formula": "GeO2", "defect": "an interstitial Br", "symbol": "Br_i", "method": "Plane-wave PAW DFT, in a supercell of 126 sites with one k-point away from Γ, Gaussian smearing of 0.01 eV and no symmetry, at 0 K and without vibrations, dispersion or spin–orbit coupling. The starts are the lowest form and the highest saddle of the lowest path for long-range travel that a search with elastic bands had found in r²SCAN, without strain and with an older build. r²SCAN relaxed the atoms to 0.005 eV/Å without strain, and to 0.01 at each strain of the series. The saddle, to twice those forces, came from a minimum-mode search that tested its curvature and order once but not its ends, and was mostly followed by relaxations across that mode and our own Newton steps along it. HSE06 and PBEsol each moved the atoms again, without strain. Each method has its own lattice and elastic constants, and its cutoff's middle is 570 eV in r²SCAN, 510 eV in HSE06 and 510 eV in PBEsol. Each relaxed cell was searched for lower electronic states. A strained one starts from the unstrained structure and magnetic order, so another form may come lower under strain. Dipoles come from the stress less the perfect supercell's, averaged over the defect's own symmetry. Charged formation energies have Kumagai and Oba's correction, with r²SCAN's static permittivity and its slope in the strain. Their dipoles take the band edge's own slope, in place of the program's estimated offset. A barrier is a plain difference of energies.", "known_error": "This kind missed its check against measurements. The main methods missed five measured migration volumes, all small, by 93% of their mean size on average. Only one was in a host with a gap, germanium, where r²SCAN has the right sign but over twice the size. No saddle's anisotropy was checked. A migration volume can depend on the supercell's size, mostly in oxides and Ge. In r²SCAN a larger supercell changed 13 of 77 migration volumes by over 10% and 0.5 Å³, with a median of 19% among those. Ten of them were among the 32 in oxides, and two among the five in Ge.", "definitions": "Strain and stress are positive in tension. The conventional cell's a lies along x and its b in the plane of x and y, and tensors are listed as xx, yy, zz, yz, xz and xy. The elastic dipole is minus the formation energy's slope in the strain, with the atoms' chemical potentials fixed. The relaxation volume is that energy's slope in the pressure, where 1 Å³ is 6.24 meV/GPa. It's the crystal's change of volume at a fixed number of sites. An atom's listed neighbours are only its nearest, and may leave out bonds that are over about a tenth longer. A charged defect's values depend on where its electrons go, and have the Fermi level tied to the valence band's top unless they name the conduction band. Where a strain splits either edge, dipoles and slopes take its mean. The barrier is the saddle's energy over the lowest form's, which needn't lie beside it, and leaves out the defect's formation. The migration dipole is the saddle's less the mean over the lowest form's orientations, and a positive migration volume means that pressure raises the barrier. Under biaxial strain the crystal is a film on the named plane with a free face, and under uniaxial stress a bar along the named direction with free sides, both by linear elasticity. Slopes are for the printed orientation under each equivalent plane or direction. The series takes at each sign the one that lowers the energy most, as if the defect could turn, and does so for the form and the saddle separately, so it gives the easiest copy of this hop, which needn't be enough for long-range travel. The barrier's slopes hold only while a strain splits the lowest form's orientations by less than kT.", "notes": ["Another saddle on the path lay within 0.15 eV of this one, and could become the highest under strain.", "Another form lay within 0.15 eV of the lowest, and could fall below it under strain.", "This charge needn't be the stable one at a given Fermi level.", "Without strain, one such path runs only along one line, or any equivalent one, and the search found none as low that spreads further."], "host_crystal": {"space_group": "P3_121", "a_b_c_Å": {"r²SCAN": [4.987, 4.987, 5.675], "HSE06": [5.066, 5.066, 5.698], "PBEsol": [4.989, 4.989, 5.691]}, "volume_per_atom_Å3": {"r²SCAN": 13.58, "HSE06": 14.07, "PBEsol": 13.63}, "bulk_modulus_GPa": {"r²SCAN": 40, "HSE06": 37, "PBEsol": 36}, "elastic_constants_in_r²SCAN_GPa": {"C11": 62, "C12": 24, "C13": 25, "C33": 111, "C44": 34, "C66": 19}, "band_gap_eV": {"r²SCAN": 4.22, "HSE06": 5.51, "PBEsol": 3.38}, "gap_under_pressure_meV_per_GPa": {"r²SCAN": 41.7, "HSE06": 56.0, "PBEsol": 31.1}}, "lowest_form": {"charge": -1, "net_spin_μB": 0, "structure_in_r²SCAN": {"point_group_within_0.1_Å": "1", "in_words": "One Br lies between the sites, with 1 Ge at 2.40 Å, 1 Ge at 2.75 Å and 3 O at 2.79 to 2.86 Å. One O lies between the sites, with 2 Ge at 1.74 to 1.83 Å. One O lies between the sites, with 2 Ge at 1.74 to 1.77 Å. A site of O, which in the perfect crystal has 2 neighbours at a mean 1.75 Å, is empty, with 1 Ge at 1.65 Å and 1 Ge at 2.06 Å from its middle. A site of O, which in the perfect crystal has 2 neighbours at a mean 1.75 Å, is empty, with 1 Ge at 1.48 Å and 1 Ge at 1.82 Å from its middle. The host's other largest moves are O by 0.47 Å, O by 0.46 Å, O by 0.43 Å and O by 0.42 Å.", "nearest_atoms_Å": ["O 0.71 0.20 -0.48", "Br -1.88 1.11 -0.97", "O 0.89 -1.31 1.57", "Ge -0.40 -0.65 0.55", "Ge 0.39 1.80 -1.31", "Ge 1.84 -0.15 2.44", "O 1.66 -1.33 -2.35", "O 1.97 -0.89 4.01", "O -4.15 2.54 -0.04", "O -0.38 3.37 -1.86"]}, "Bader_charges_and_volumes_in_r²SCAN": "Br -0.52 e and 26.1 Å³; O -1.26 e and 14.2 Å³; O -1.26 e and 15.3 Å³; the perfect host's Ge +2.56 e and 7.6 Å³; the perfect host's O -1.28 e and 16.6 Å³", "elastic_dipole_eV": {"r²SCAN": [10.0, 13.1, 8.4, -1.1, 0.4, 0.4], "HSE06": [8.8, 11.3, 7.3, -1.0, 0.8, 0.3], "PBEsol": [8.3, 11.7, 7.1, -1.2, 0.0, 0.2]}, "relaxation_volume_Å3": {"r²SCAN": 44.4, "HSE06": 41.0, "PBEsol": 42.2}, "relaxation_volume_with_the_Fermi_level_at_the_conduction_band_Å3": {"r²SCAN": 37.7, "HSE06": 32.1, "PBEsol": 37.2}}, "saddle": {"charge": -1, "net_spin_μB": 0, "structure_in_r²SCAN": {"point_group_within_0.1_Å": "1", "in_words": "One Br lies between the sites, with 1 Ge at 2.34 Å and 4 O at 2.77 to 2.79 Å. One O lies between the sites, with 2 Ge at 1.71 to 1.82 Å. One O lies between the sites, with 2 Ge at 1.71 to 1.81 Å. A site of O, which in the perfect crystal has 2 neighbours at a mean 1.75 Å, is empty, with 2 Ge at 1.81 to 1.86 Å from its middle. A site of O, which in the perfect crystal has 2 neighbours at a mean 1.75 Å, is empty, with 2 Ge at 1.80 to 1.91 Å from its middle. The host's other largest moves are O by 0.61 Å, O by 0.57 Å, O by 0.52 Å and O by 0.51 Å.", "nearest_atoms_Å": ["O 1.06 -1.57 -0.57", "O -1.88 0.23 0.48", "Br 0.71 1.13 0.04", "Ge 2.07 -1.42 -1.94", "Ge -2.28 1.08 1.91", "Ge -0.52 -0.87 -0.01", "O 1.81 -2.91 -2.83", "O -3.42 0.07 2.76", "O 2.30 2.85 1.50", "O 1.34 3.35 -1.50"]}, "Bader_charges_and_volumes_in_r²SCAN": "Br -0.53 e and 26.9 Å³; O -1.28 e and 14.4 Å³; O -1.29 e and 14.7 Å³", "elastic_dipole_eV": {"r²SCAN": [13.6, 15.2, 9.4, -0.9, 1.0, 2.4], "HSE06": [11.9, 12.9, 8.6, -0.6, 0.5, 1.6], "PBEsol": [11.4, 13.5, 7.4, -0.8, 0.8, 2.4]}, "relaxation_volume_Å3": {"r²SCAN": 54.3, "HSE06": 50.4, "PBEsol": 51.5}, "relaxation_volume_with_the_Fermi_level_at_the_conduction_band_Å3": {"r²SCAN": 47.7, "HSE06": 41.4, "PBEsol": 46.5}}, "hop": {"largest_moves_between_its_ends": "Br by (-1.5, 0.8, 1.0) Å, O by (-0.8, -0.8, 0.7) Å and O by (0.3, 1.1, 0.7) Å", "barrier_eV": {"r²SCAN": 0.2, "HSE06": 0.09, "PBEsol": 0.23}, "migration_dipole_eV": {"r²SCAN": [2.0, 3.6, 1.0, -0.9, 1.0, 2.4], "HSE06": [1.9, 2.9, 1.3, -0.6, 0.5, 1.6], "PBEsol": [1.4, 3.5, 0.3, -0.8, 0.8, 2.4]}, "migration_volume_Å3": {"r²SCAN": 10.0, "HSE06": 9.3, "PBEsol": 9.3}, "slopes_of_the_barrier": {"meV_per_%_of_biaxial_strain": {"(0 0 1)": {"r²SCAN": -51, "HSE06": -41, "PBEsol": -48}}, "meV_per_%_of_strain_under_uniaxial_stress": {"[1 0 0]": {"r²SCAN": -6, "HSE06": -8, "PBEsol": -2}, "[1 1 0]": {"r²SCAN": -50, "HSE06": -37, "PBEsol": -51}, "[0 1 0]": {"r²SCAN": 4, "HSE06": -1, "PBEsol": 5}}}, "classical_rates_with_an_assumed_prefactor_of_1e13_per_s": {"at_400_°C": "A method's barrier is under 3 kT, so such a rate doesn't apply."}}, "agreement_of_the_methods": "Each of the defect's volumes and slopes has 3 methods. Of the 8 that aren't close to zero, they agree on every sign, and their range is a median 14% of the largest size.", "series_in_r²SCAN": {"hydrostatic_pressure": {"volume_change_%": [-1.5, 0.0, 1.5], "pressure_GPa": [0.62, 0.0, -0.58], "lowest_form": {"mean_distance_from_Br_to_its_1_nearest_Ge_Å": [2.398, 2.402, 2.405]}, "saddle": {"mean_distance_from_Br_to_its_1_nearest_Ge_Å": [2.346, 2.343, 2.341]}, "barrier_eV": [0.238, 0.201, 0.164]}, "biaxial_strain_on_(0 0 1)": {"strain_%": [-2.0, -1.0, 0.0, 1.0, 2.0], "stress_GPa": [-1.6, -0.77, 0.0, 0.72, 1.4], "volume_change_per_unit_strain": 1.54, "lowest_form": {"mean_distance_from_Br_to_its_1_nearest_Ge_Å": [2.391, 2.397, 2.402, 2.408, 2.412]}, "saddle": {"mean_distance_from_Br_to_its_1_nearest_Ge_Å": [2.338, 2.341, 2.343, 2.344, 2.345]}, "barrier_eV": [0.315, 0.255, 0.201, 0.152, 0.109]}, "uniaxial_stress_along_[1 0 0]_unless_another_is_named": {"strain_%": [-1.0, 0.0, 1.0], "stress_GPa": [-0.51, 0.0, 0.51], "volume_change_per_unit_strain": 0.52, "lowest_form": {"direction": ["[1 0 0]", null, "[1 1 0]"], "mean_distance_from_Br_to_its_1_nearest_Ge_Å": [2.402, 2.402, 2.41]}, "saddle": {"direction": ["[0 1 0]", null, "[1 1 0]"], "mean_distance_from_Br_to_its_1_nearest_Ge_Å": [2.348, 2.343, 2.352]}, "barrier_eV": [0.216, 0.201, 0.171]}}, "run_times": ["r²SCAN relaxation and search for lower states of the perfect supercell, in the DFT code (126 atoms): 163 s on 8 vCPUs (AMD EPYC).", "r²SCAN relaxation and search for lower states, in the DFT code (127 atoms): 187 s on 8 vCPUs (AMD EPYC 9755).", "r²SCAN relaxations and searches for lower states under strain of the perfect supercell, in the DFT code, 5 runs (126 atoms): 282 to 510 s each on 8 vCPUs (AMD EPYC).", "r²SCAN relaxations and searches for lower states under strain, in the DFT code (127 atoms): 1,196 s on 8 vCPUs (AMD EPYC 9755).", "r²SCAN saddle search and search for lower states, in the DFT code (127 atoms): 1,032 s on 8 vCPUs (AMD EPYC 9755).", "r²SCAN saddle searches and searches for lower states under strain, in the DFT code (127 atoms): 1,154 s on 8 vCPUs (AMD EPYC 9755).", "HSE06 relaxation and search for lower states of the perfect supercell, in the DFT code (126 atoms): 28 s on one H200.", "HSE06 relaxation and search for lower states, in the DFT code (127 atoms): 57 s on one H100.", "HSE06 saddle search and search for lower states, in the DFT code (127 atoms): 28 s on one H100.", "PBEsol relaxation and search for lower states of the perfect supercell, in the DFT code (126 atoms): 83 s on 8 vCPUs (AMD EPYC).", "PBEsol relaxation and search for lower states, in the DFT code (127 atoms): 108 s on 8 vCPUs (AMD EPYC 9755).", "PBEsol saddle search and search for lower states, in the DFT code (127 atoms): 126 s on 8 vCPUs (AMD EPYC 9755)."]}